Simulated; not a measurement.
{"formula": "Rb3Ac2UTe6", "space_group": "C2/m", "property": "magnetic ground state among collinear orders", "method": {"name": "r²SCAN+rVV10", "program": "dft", "known_error": "On compounds of Ce, Yb and the actinides in our tests, it told rightly whether a magnet has a net moment or is an antiferromagnet in 29 of 41, and gave moments to 30 of 43 that have no magnetic order."}, "notes": ["The moments are spins alone, and a site's is that within a sphere whose radius is about 0.4 of its atom's shortest bond.", "The values with spin–orbit coupling rest on a further run, with no atom moved and the spins started along c. All the others leave it out. A small change in an actinide's spin doesn't show that the coupling matters little.", "A partly filled 5f shell has several states in r²SCAN, and a calculation can end in one that is up to 0.1 eV per atom above the lowest, with another gap and another ranking of the magnetic orders.", "The moments on uranium are the spins alone, without the orbital moment, which opposes the spin and is usually as large or larger. The real moments on uranium, and their order, may be quite different, or they may vanish.", "With moments on an open 5f shell, the gap in r²SCAN+rVV10 was typically one to two thirds of HSE06's in our tests, both without spin–orbit coupling, which may narrow them.", "With spin–orbit coupling a gap in r²SCAN+rVV10 is usually too narrow, so it needn't be nearer the real one than the gap without."], "caution": "Some of these results are doubtful; see the notes after them.", "structure": {"cell": {"a": 8.276, "b": 14.336, "c": 8.879, "beta": 108.13}, "sites": [["Rb", "2a", 0, 0, 0], ["Rb", "4g", 0, 0.3305, 0], ["Ac", "4h", 0, 0.1663, 0.5], ["U", "2d", 0, 0.5, 0.5], ["Te", "4i", 0.2492, 0, 0.7144], ["Te", "8j", 0.2324, 0.3386, 0.7134]], "relaxed_in": "r²SCAN+rVV10", "starting_structure": "a calculated one from the Alexandria database"}, "values": {"magnetic_order": "ferromagnetic", "kind_of_order_is_decided_in_this_method": false, "net_moment_μB_per_formula_unit": 3.0, "magnetisation_T": 0.07, "site_moments_μB": {"U": 2.85}, "with_spin_orbit": {"sizes_of_spin_moments_μB": {"U": 2.73}, "net_spin_moment_μB_per_formula_unit": 2.89}, "without_it_on_the_same_k_points": {"sizes_of_spin_moments_μB": {"U": 2.85}, "net_spin_moment_μB_per_formula_unit": 3.0}, "list_of_orders": [{"order": "parallel spins", "energy_meV_per_magnetic_atom": 0}, {"order": "spins opposed in 2/3 of the U–U pairs at 8.28 Å and none at 8.88 Å", "energy_meV_per_magnetic_atom": 0.0}, {"order": "spins opposed in none of the U–U pairs at 8.28 Å and all at 8.88 Å", "energy_meV_per_magnetic_atom": 0.0}, {"order": "spins opposed in 2/3 of the U–U pairs at 8.28 Å and all at 8.88 Å", "energy_meV_per_magnetic_atom": 0.1}]}, "ground_state": {"method": "r²SCAN+rVV10", "program": "dft", "energy_above_hull_meV_per_atom": 4}, "notes_on_the_results": {"notes": ["By their coarse meshes of k-points, the list's energies can be several meV off.", "The magnetic order is undecided, since the lowest states are too close to rank with confidence. One of them has opposed spins and no net moment, and the values are for another. The spins lie 8.3 Å or more apart and hardly couple, so they would be paramagnetic at all but the lowest temperatures.", "This is the lowest state found from seven collinear starts. The list's distances and energies, per U, are from rougher runs with fewer k-points, on the structure relaxed from parallel spins. With the full k-points, and relaxed only where that promised a gain, the best other state lies 0.2 meV per U higher. The gap depends on the order: in r²SCAN+rVV10 and on the same k-points, another state, with opposed spins and no net moment, has a gap that is 0.09 eV wider. The list leaves out the state without moments, which lies at +2267.", "A run with spin–orbit coupling can settle in several states, so it was started both afresh and from the saved density of a run without the coupling. The start from the density gives the values with the coupling, since it ended 27 meV per uranium atom below the fresh start, which had a gap of 0.50 eV. These starts can't rule out a still lower state. Each run that read the density was on the DFT code, and its time includes a repeat of the run that saved it."]}}